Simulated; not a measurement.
{"formula": "K4Au2SbAs", "space_group": "Amm2", "property": "orbital make-up of the electronic states", "method": {"name": "r²SCAN+rVV10, with Löwdin's projections of the states", "program": "our DFT code", "known_error": "In our tests on 61 crystals, our DFT code and VASP agreed within 0.05 eV on a centre and 1 point on a share nine times in ten, but another choice of orbitals often changes a share by 10 to 60% of itself, and typically moves a centre by 0.1 eV, or by 0.3 for an early metal's d and 0.7 for a metal's p."}, "notes": ["Our DFT code projects the states on free atoms' orbitals, made orthogonal by Löwdin's method, and our own script averages over energy, so counts and shares are approximate.", "A shell's centre is the mean energy of the middle 80% of its filled states, over all its element's atoms, and its marks are the means around their 10% and 90% points. Its count includes its share of the bonds, so a formally empty shell has one too.", "Energies are from the valence-band top, and states are counted down to −12 eV, or −17 for K 3p, Sb 5s, Sb 5p, As 4s and As 4p. A shell may have gaps between its marks, so its centre is a mean and needn't be a level. Weight in a distant band can pull a mark far out, and the centre too.", "The shares of the highest filled and the lowest empty state are means over any states that are degenerate with them. Those within 0.3 eV can differ, since a flatter band nearby can outweigh that state.", "These states are calculated without spin–orbit coupling, which would split Au 5d and Sb 5p.", "The remaining notes are on the crystal's structure and ground state.", "The gap in r²SCAN+rVV10 is typically 20 to 30% too narrow, by our tests.", "With spin–orbit coupling a gap in r²SCAN+rVV10 is usually too narrow, so it needn't be nearer the real one than the gap without."], "caution": "Some of these results are doubtful; see the notes after them.", "structure": {"cell": {"a": 6.347, "b": 10.125, "c": 7.686}, "sites": [["K", "4d", 0, 0.1658, 0], ["K", "4e", 0.5, 0.1763, 0.3188], ["Au", "4c", 0.2638, 0, 0.6749], ["Sb", "2a", 0, 0, 0.4071], ["As", "2b", 0.5, 0, 0.9358]], "relaxed_in": "r²SCAN+rVV10", "starting_structure": "a calculated one from the Open Quantum Materials Database"}, "values": {"filled_shells": {"K 3p": {"electrons_per_atom": 6.0, "centre_eV": -14.73, "lower_mark_eV": -14.9, "upper_mark_eV": -14.6}, "Au 5d": {"electrons_per_atom": 9.8, "centre_eV": -3.77, "lower_mark_eV": -4.7, "upper_mark_eV": -2.8}, "Sb 5s": {"electrons_per_atom": 1.7, "centre_eV": -8.57, "lower_mark_eV": -9.0, "upper_mark_eV": -4.8}, "Sb 5p": {"electrons_per_atom": 4.4, "centre_eV": -1.45, "lower_mark_eV": -4.2, "upper_mark_eV": -0.3}, "As 4s": {"electrons_per_atom": 1.8, "centre_eV": -9.98, "lower_mark_eV": -10.4, "upper_mark_eV": -5.6}, "As 4p": {"electrons_per_atom": 4.4, "centre_eV": -1.56, "lower_mark_eV": -4.5, "upper_mark_eV": -0.3}}, "shares_within_0.3_eV_of_the_valence_band_top_percent": {"As 4p": 38, "Sb 5p": 37, "Au 5d": 12, "the rest": 12}, "shares_within_0.3_eV_of_the_conduction_band_bottom_percent": {"As 4p": 5, "Sb 5p": 2, "Au 5d": 1, "the rest": 92}, "shares_of_the_highest_filled_state_percent": {"As 4p": 43, "Sb 5p": 38, "Au 5d": 12, "the rest": 8}, "shares_of_the_lowest_empty_state_percent": {"As 4p": 3, "the rest": 96}}, "ground_state": {"method": "r²SCAN+rVV10", "program": "our DFT code", "energy_above_hull_meV_per_atom": 3, "magnetic_order": "none"}, "notes_on_the_results": {"notes": ["The highest energy at which K 3p holds most of the states is −14.52 eV, and the next band begins 4.00 eV above that.", "The rest of the states lies in shells that aren't named, such as most elements' outer s, or in no orbital, as between the atoms. At the conduction-band bottom it is so large that the named shells are a poor description. Most metals' empty p shells aren't projected on, so their neighbours' counts and shares take in part of that weight."]}, "run_times": {"this_property": ["Our DFT code, r²SCAN+rVV10 single point with density of states (8 atoms, 4×4×4 k-mesh, 9×9×9 k-mesh for the density of states): 23 s on 16 vCPUs (AMD EPYC)."]}}